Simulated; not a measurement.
{"formula": "C10H11ClN2OS", "space_group": "P-1", "property": "band gap", "method": {"name": "HSE06, without phonons or spin–orbit coupling, but for the values that name the coupling", "program": "dft", "known_error": "In our tests on crystals of molecules or rare-gas atoms, HSE06's gap was 2 to 4.6 eV narrower than our G₀W₀'s and 3.8 narrower than one measured band gap, though 0.3 above one edge of absorption."}, "notes": ["HSE06's band edges were sought on its k-mesh, at points where the ground state's bands lie at or near their edges, and where its own levels pointed to a narrower gap. So a place that symmetry doesn't fix is usually taken from those bands, and is only rough.", "Coordinates of k are in the reciprocal axes of the conventional cell."], "structure": {"cell": {"a": 5.744, "b": 10.104, "c": 10.34, "alpha": 111.51, "beta": 101.25, "gamma": 97.17}, "sites": [["C", "2i", 0.0296, 0.4804, 0.1925], ["C", "2i", 0.0561, 0.7775, 0.9545], ["C", "2i", 0.1145, 0.6584, 0.8561], ["C", "2i", 0.1159, 0.0689, 0.7566], ["C", "2i", 0.1496, 0.244, 0.9977], ["C", "2i", 0.2357, 0.5005, 0.1447], ["C", "2i", 0.2964, 0.3819, 0.0471], ["C", "2i", 0.336, 0.2742, 0.3618], ["C", "2i", 0.3906, 0.8954, 0.7113], ["C", "2i", 0.4538, 0.7852, 0.586], ["H", "2i", 0.0195, 0.4262, 0.7337], ["H", "2i", 0.1684, 0.8859, 0.995], ["H", "2i", 0.1427, 0.9316, 0.5618], ["H", "2i", 0.1814, 0.1874, 0.2903], ["H", "2i", 0.2742, 0.6742, 0.818], ["H", "2i", 0.3467, 0.6091, 0.1825], ["H", "2i", 0.2928, 0.6979, 0.5218], ["H", "2i", 0.3552, 0.0811, 0.9335], ["H", "2i", 0.3842, 0.3439, 0.3079], ["H", "2i", 0.456, 0.3946, 0.0081], ["H", "2i", 0.4992, 0.161, 0.4829], ["O", "2i", 0.4885, 0.9227, 0.8374], ["N", "2i", 0.2164, 0.1237, 0.898], ["N", "2i", 0.2107, 0.9607, 0.6704], ["S", "2i", 0.1164, 0.8765, 0.321], ["Cl", "2i", 0.2335, 0.3843, 0.5113]], "relaxed_in": "r²SCAN+rVV10", "starting_structure": "a measured one from the Crystallography Open Database"}, "values": {"band_gap_eV": 4.02, "gap_type": "indirect", "valence_top_at": "Γ", "conduction_bottom_at": "zone-boundary point k = (0.5, 0, −0.5)", "least_direct_gap_eV": 4.08, "least_direct_gap_at": "near k = (0.46, 0.15, −0.34)", "band_gap_with_spin_orbit_eV": 4.02}, "ground_state": {"method": "r²SCAN+rVV10", "program": "dft", "energy_above_hull_meV_per_atom": 215, "band_gap_eV": 3.16, "magnetic_order": "none"}, "notes_on_the_results": {"notes": ["Spin–orbit coupling doesn't change the gap in r²SCAN on this structure, and so is taken not to change HSE06's.", "The remaining notes are on the crystal's structure and ground state.", "Its volume ends 7% smaller than in the measured structure from which it began. The calculation leaves out thermal and zero-point expansion."]}, "run_times": {"this_property": ["HSE06 single point with band energies (52 atoms, 12 k-points, bands at 5 k-points): 28 s on 16 vCPUs (AMD EPYC).", "r²SCAN single point, 2 runs (52 atoms): 9 s (24 k-points) and 17 s (96 k-points) on 16 vCPUs (AMD EPYC).", "r²SCAN single point with band energies, 3 runs (52 atoms, 24 k-points): from 15 s (bands at 30 k-points) to 21 s (bands at 84 k-points) on 16 vCPUs (AMD EPYC), summing to 56 s.", "r²SCAN+SOC single point with band energies (52 atoms, 24 k-points, with a search for the band edges over many further k-points): 27 s on 16 vCPUs (AMD EPYC).", "Together these used 37 vCPU-minutes.", "Of these, the runs added for a study of the band edges with spin–orbit coupling (methods run: r²SCAN, r²SCAN+SOC) used 29 vCPU-minutes.", "A calculation may also rest on runs that weren't added for it."]}}